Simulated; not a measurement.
{"material": "Lu2Pd2In", "space_group": "P4/mbm (127)", "method": "Plane-wave PAW DFT in our DFT code, on a perfect, fully ordered crystal, which may really be disordered, or stable only at another pressure or temperature. The main method, r²SCAN, relaxed it at 0 K within its space group, and searched its primitive cell for a lower electronic or magnetic state. Its Fermi surface is in r²SCAN, PBEsol, LAK (the meta-GGA of Lebeda, Aschebrock and Kümmel), HSE06 and r²SCAN with spin–orbit coupling, all from that structure and any moments, with no further search. Spin–orbit coupling is left out unless it's named. The interpolated bands were cut into sheets at a row of energies, for a thermal mean at 295 K, and Chambers's formula was summed over the electrons' semiclassical orbits on them, without magnetic breakdown. Except in any section on phonons, the scattering isn't calculated. Every state is assumed to have either the same mean free path λ or the same relaxation time, whose size then cancels from the weak-field Hall coefficient. In r²SCAN, PBEsol, LAK, HSE06 and r²SCAN with spin–orbit coupling the sheets are the program's coarser ones, since the run with the usual ones failed. The Hall tensors for assumed scattering in r²SCAN, PBEsol, LAK, HSE06 and r²SCAN with spin–orbit coupling, at 295 K, and any bands' parts of them, come instead from further runs, in which our own code summed the weak-field limit of Chambers's formula over the sheets' triangles, with no orbits. Those sheets were cut at the usual accuracy. In PBEsol that sum took a denser row of energies, since its terms change sharply with energy.", "definitions": "The Hall tensor R is that of E = (R B) × J, and is negative for electrons. Its mean is a third of its trace. The Hall density is 1/|eR|, from that mean, and counts the carriers only for a single round pocket. ρλ is the resistivity times an equal path, and its mean is that of the mean conductivity. The Hall mobility is the size of the mean R over the mean resistivity, so in an anisotropic metal it mixes directions. It's left out where the anisotropy is extreme, or puts it above the mobility for every choice of axes. The ballistic conductance is per area of the named plane. x lies along a, y in the plane of a and b, and z at right angles to both.", "tests": "Our tests, as shares of a Hall tensor's largest component (or of 0.5e-10 m³/C, if that is more), for assumed scattering: in the main method, finer meshes and sheets moved about 4,000 metals' tensors at 0 K by a median 0.3%, about one in 100 by over 10%, and the worst by 56%. Our own sum over the triangles stands in for the orbits where the usual sheets failed, where ρλ differs over tenfold between directions, or where the tensors at 0 and 295 K lie very far apart. In PBEsol, VASP with BoltzTraP2 repeated 131 cells of up to 8 atoms within a median 2.5% for equal paths and 5% for equal times, though a tenth were over about 20% off, and the worst 73%. The finer settings moved the mean transverse magnetoresistance at 100 T nm by a median 0.3% of itself and up to 20%, where it's over 0.001%. HSE06's k-mesh is twice as coarse as the others', and neither it nor the phonons' meshes were tested.", "lab_check": "Our Hall coefficients missed their lab check, which was fixed beforehand for equal paths. In 15 nonmagnetic compounds at room temperature, two of them silicides and none an aluminide, the main method's differed from the measured ones by a median 59%, with one sign wrong, and 5 of 14 elements' signs were wrong too. For equal times the compounds' differed by 57%, with no sign wrong. With the phonons' own scattering they differed by 39%, with no sign wrong, in the 14 that gave a value. Most of the measurements are of films or were read off figures, and three doubtful ones were left out. Other studies of three of our worst misses, which we looked for only afterwards, differ from those used by up to tenfold and lie nearer to ours, so these figures may overstate our errors up to twofold.", "series": ["Crystals in P4/mbm with 2 In, 4 Pd and 4 X in the primitive cell: Hall coefficients", "Crystals in P4/mbm with 2 In, 4 Lu and 4 X in the primitive cell: Hall coefficients"], "doubts": ["Some of these results are doubtful; see the notes after them."], "with_the_phonons'_scattering": "Its phonons weren't calculated, so its stability is unchecked too.", "Hall_coefficient_at_295_K_for_assumed_scattering_1e-10_m3_C": {"r²SCAN": {"equal_mean_free_paths": {"field along a": -0.93, "field along c": -2.2, "mean": -1.35}, "equal_relaxation_times": {"field along a": -1.55, "field along c": -7.36, "mean": -3.48}}, "PBEsol": {"equal_mean_free_paths": {"field along a": -0.462, "field along c": -1.2, "mean": -0.709}, "equal_relaxation_times": {"field along a": -1.15, "field along c": -3.17, "mean": -1.82}}, "LAK": {"equal_mean_free_paths": {"field along a": -1.75, "field along c": -5.19, "mean": -2.9}, "equal_relaxation_times": {"field along a": -2.31, "field along c": -14.4, "mean": -6.32}}, "HSE06": {"equal_mean_free_paths": {"field along a": -1.62, "field along c": -10.8, "mean": -4.68}, "equal_relaxation_times": {"field along a": -2.51, "field along c": -21.7, "mean": -8.91}}, "r²SCAN with spin–orbit coupling": {"equal_mean_free_paths": {"field along a": -1.41, "field along c": -2.63, "mean": -1.82}, "equal_relaxation_times": {"field along a": -1.64, "field along c": -8.18, "mean": -3.82}}}, "its_mean_for_equal_paths": {"sign": "All 5 methods with a value have it negative, though they share that assumption.", "range_across_methods_1e-10_m3_C": 3.97, "as_percent_of_their_mean_size": 170.0}, "from_that_mean": {"r²SCAN": {"sign": "as of electrons", "Hall_density_1e22_per_cm3": 4.61, "Hall_density_per_atom": 0.959, "Hall_mobility_for_each_nm_of_path_cm2_V_s": 0.693}, "PBEsol": {"sign": "as of electrons", "Hall_density_1e22_per_cm3": 8.8, "Hall_density_per_atom": 1.83, "Hall_mobility_for_each_nm_of_path_cm2_V_s": 0.392}, "LAK": {"sign": "as of electrons", "Hall_density_1e22_per_cm3": 2.16, "Hall_density_per_atom": 0.448, "Hall_mobility_for_each_nm_of_path_cm2_V_s": 1.34}, "HSE06": {"sign": "as of electrons", "Hall_density_1e22_per_cm3": 1.33, "Hall_density_per_atom": 0.277, "Hall_mobility_for_each_nm_of_path_cm2_V_s": 1.99}, "r²SCAN with spin–orbit coupling": {"sign": "as of electrons", "Hall_density_1e22_per_cm3": 3.44, "Hall_density_per_atom": 0.714, "Hall_mobility_for_each_nm_of_path_cm2_V_s": 0.902}}, "by_band_in_r²SCAN_for_equal_paths": {"about": "The bands near the Fermi level, upwards in energy, but for those with next to no part. Two that a screw axis sticks together on a face of the zone count as one.", "bands": [{"percent_of_the_conductivity": 13.0, "part_of_the_mean_Hall_coefficient_1e-10_m3_C": 4.46}, {"percent_of_the_conductivity": 65.9, "part_of_the_mean_Hall_coefficient_1e-10_m3_C": -1.32}, {"percent_of_the_conductivity": 19.3, "part_of_the_mean_Hall_coefficient_1e-10_m3_C": -4.01}, {"percent_of_the_conductivity": 1.8, "part_of_the_mean_Hall_coefficient_1e-10_m3_C": -0.487}]}, "magnetoresistance": {"about": "The rise of the resistivity in a field, in % and to no finer than 0.001, for equal paths. It depends only on the field times the path. A mean is over fields and currents along x, y and z. These values have no lab check.", "transverse_mean": {"r²SCAN": {"100 T nm": 3.7, "1000 T nm": 70.0}, "PBEsol": {"100 T nm": 3.6, "1000 T nm": 72.0}, "LAK": {"100 T nm": 3.4, "1000 T nm": 62.0}, "HSE06": {"100 T nm": 3.3, "1000 T nm": 55.0}, "r²SCAN with spin–orbit coupling": {"100 T nm": 4.4, "1000 T nm": 74.0}}, "longitudinal_mean": {"r²SCAN": {"100 T nm": 1.0, "1000 T nm": 11.0}, "PBEsol": {"100 T nm": 0.91, "1000 T nm": 9.7}, "LAK": {"100 T nm": 1.1, "1000 T nm": 13.0}, "HSE06": {"100 T nm": 1.2, "1000 T nm": 13.0}, "r²SCAN with spin–orbit coupling": {"100 T nm": 0.79, "1000 T nm": 9.5}}, "in_r²SCAN_at_100_T_nm": {"field along x": {"current along x": 1.3, "current along y": 3.2, "current along z": 2.5}, "field along y": {"current along x": 3.2, "current along y": 1.3, "current along z": 2.5}, "field along z": {"current along x": 5.2, "current along y": 5.2, "current along z": 0.52}}}, "Fermi_surface": {"r²SCAN": {"rho_lambda_1e-16_ohm_m2": {"along a": 23.2, "along c": 14.9, "mean": 19.5}, "mean_speed_1e5_m_s": 5.42, "ballistic_conductance_1e15_S_m2": {"(001)": 0.406, "(100)": 0.331, "(110)": 0.314, "(101)": 0.431, "(111)": 0.427}}, "PBEsol": {"rho_lambda_1e-16_ohm_m2": {"along a": 20.7, "along c": 14.5, "mean": 18.1}, "mean_speed_1e5_m_s": 5.33, "ballistic_conductance_1e15_S_m2": {"(001)": 0.419, "(100)": 0.363, "(110)": 0.349, "(101)": 0.453, "(111)": 0.454}}, "LAK": {"rho_lambda_1e-16_ohm_m2": {"along a": 26.5, "along c": 15.8, "mean": 21.6}, "mean_speed_1e5_m_s": 5.38, "ballistic_conductance_1e15_S_m2": {"(001)": 0.384, "(100)": 0.297, "(110)": 0.278, "(101)": 0.4, "(111)": 0.391}}, "HSE06": {"rho_lambda_1e-16_ohm_m2": {"along a": 31.5, "along c": 15.6, "mean": 23.5}, "mean_speed_1e5_m_s": 6.31, "ballistic_conductance_1e15_S_m2": {"(001)": 0.374, "(100)": 0.256, "(110)": 0.235, "(101)": 0.385, "(111)": 0.373}}, "r²SCAN with spin–orbit coupling": {"rho_lambda_1e-16_ohm_m2": {"along a": 24.0, "along c": 15.2, "mean": 20.1}, "mean_speed_1e5_m_s": 5.26, "ballistic_conductance_1e15_S_m2": {"(001)": 0.396, "(100)": 0.32, "(110)": 0.304, "(101)": 0.42, "(111)": 0.416}}}, "at_0_K": {"Hall_coefficient_1e-10_m3_C": {"r²SCAN": {"equal_mean_free_paths": {"field along a": 3.41, "field along c": -0.973, "mean": 1.95}, "equal_relaxation_times": {"field along a": 0.61, "field along c": -7.42, "mean": -2.07}}}, "largest_change_of_a_component_with_finer_meshes_and_sheets_in_r²SCAN": {"equal_mean_free_paths": {"1e-10_m3_C": 0.06, "percent_of_the_largest_component": 1.8}, "equal_relaxation_times": {"1e-10_m3_C": 0.04, "percent_of_the_largest_component": 0.5}}}, "copper_calculated_likewise": {"Hall_coefficient_at_295_K_1e-10_m3_C": {"with_the_phonons'_scattering": {"r²SCAN": -0.399, "PBEsol": -0.389, "RPBE": -0.477}, "equal_mean_free_paths": {"r²SCAN": -0.357, "PBEsol": -0.358, "LAK": -0.35, "HSE06": -0.375}, "equal_relaxation_times": {"r²SCAN": -0.452, "PBEsol": -0.453, "LAK": -0.444, "HSE06": -0.472}}, "transverse_magnetoresistance_at_100_T_nm_percent": {"r²SCAN": 0.027, "PBEsol": 0.027, "LAK": 0.027, "HSE06": 0.028}}, "structure_in_r²SCAN": {"conventional_cell": {"lengths_A": [7.635, 7.635, 3.566], "angles_deg": [90.0, 90.0, 90.0]}, "primitive_vectors_A": [[7.635, 0.0, 0.0], [0.0, 7.635, 0.0], [0.0, 0.0, 3.566]], "fractional_sites": [["Lu", 0.1717, 0.6717, 0.0], ["Lu", 0.8283, 0.3283, 0.0], ["Lu", 0.3283, 0.1717, 0.0], ["Lu", 0.6717, 0.8283, 0.0], ["Pd", 0.3715, 0.8715, 0.5], ["Pd", 0.6285, 0.1285, 0.5], ["Pd", 0.1285, 0.3715, 0.5], ["Pd", 0.8715, 0.6285, 0.5], ["In", 0.0, 0.0, 0.5], ["In", 0.5, 0.5, 0.5]]}, "notes_on_the_results": {"doubts": ["In HSE06 the program warned of a possible lower state, with a gap or unpaired spins, though true metals can get that warning too. None was searched for.", "In r²SCAN its bands' parts of the mean Hall coefficient for equal paths nearly cancel, so unequal scattering could change even its sign."]}, "run_times": ["r²SCAN relaxation of the crystal, with a search for lower electronic states, in our DFT code (10 atoms): 140 s on 32 vCPUs (AMD EPYC).", "r²SCAN Fermi sheets at 295 K, with their orbits in a magnetic field, in our DFT code, in which at least one calculation stopped for want of memory: 207 s on 16 vCPUs (Intel Xeon).", "r²SCAN Fermi sheets at 295 K, with their orbits in a magnetic field, in our DFT code (10 atoms): 57 s on 16 vCPUs (AMD EPYC).", "r²SCAN Fermi sheets at 0 K, with their orbits in a magnetic field, in our DFT code, 2 runs (10 atoms): 28 to 163 s each on 16 vCPUs (AMD EPYC, Intel Xeon).", "PBEsol Fermi sheets at 295 K, with their orbits in a magnetic field, in our DFT code, in which at least one calculation stopped for want of memory: 107 s on 16 vCPUs (Intel Xeon).", "PBEsol Fermi sheets at 295 K, with their orbits in a magnetic field, in our DFT code (10 atoms): 45 s on 16 vCPUs (Intel Xeon).", "LAK Fermi sheets at 295 K, with their orbits in a magnetic field, in our DFT code, in which at least one calculation stopped for want of memory: 246 s on 16 vCPUs (Intel Xeon).", "LAK Fermi sheets at 295 K, with their orbits in a magnetic field, in our DFT code (10 atoms): 77 s on 16 vCPUs (Intel Xeon).", "HSE06 Fermi sheets at 295 K, with their orbits in a magnetic field, in our DFT code, in which at least one calculation stopped for want of memory: 364 s on 16 vCPUs (Intel Xeon).", "HSE06 Fermi sheets at 295 K, with their orbits in a magnetic field, in our DFT code (10 atoms): 60 s on 16 vCPUs (AMD EPYC).", "r²SCAN with spin–orbit coupling Fermi sheets at 295 K, with their orbits in a magnetic field, in our DFT code, in which at least one calculation stopped for want of memory: 250 s on 16 vCPUs (AMD EPYC).", "r²SCAN with spin–orbit coupling Fermi sheets at 295 K, with their orbits in a magnetic field, in our DFT code (10 atoms): 119 s on 16 vCPUs (AMD EPYC).", "r²SCAN Fermi sheets at 295 K, for the sum over their triangles, in our DFT code (10 atoms): 578 s on 16 vCPUs (Intel Xeon).", "PBEsol Fermi sheets at 295 K, for the sum over their triangles, in our DFT code, 2 runs (10 atoms): 291 to 911 s each on 16 vCPUs (AMD EPYC, Intel Xeon).", "LAK Fermi sheets at 295 K, for the sum over their triangles, in our DFT code (10 atoms): 510 s on 16 vCPUs (AMD EPYC).", "HSE06 Fermi sheets at 295 K, for the sum over their triangles, in our DFT code (10 atoms): 1,338 s on 16 vCPUs (Intel Xeon).", "r²SCAN with spin–orbit coupling Fermi sheets at 295 K, for the sum over their triangles, in our DFT code, in which at least one calculation stopped for want of memory: 96 s on 16 vCPUs (AMD EPYC).", "r²SCAN with spin–orbit coupling Fermi sheets at 295 K, for the sum over their triangles, in our DFT code (10 atoms): 1,382 s on 32 vCPUs (Intel Xeon)."]}